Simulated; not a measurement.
{"formula": "C14H14BrF3O2", "space_group": "P-1", "property": "refractive index and optical absorption", "method": {"name": "r²SCAN+rVV10 by independent particles, moved to HSE06's gap, without excitons, local fields, phonons or spin–orbit coupling", "program": "dft", "known_error": "In our tests on three crystals of molecules or rare-gas atoms the refractive index was 6 to 9% too high, partly because their relaxed cells are denser than the measured ones."}, "notes": ["Local fields, which are strong in a molecule or a molecular ion, would lower the index most along its bonds, and can halve the birefringence, though they hardly changed a carbonate's.", "The onsets rest on HSE06's gap, which is too narrow in such crystals, and leave out excitons, which lower a real edge and so take back much of that error, or reverse it. In our two tests, that gap lay 0.3 and 0.4 eV above the measured edge of absorption.", "Coordinates of k are in the reciprocal axes of the conventional cell.", "The remaining notes are on the crystal's structure and ground state.", "In a crystal of molecules, the gap in r²SCAN+rVV10 was typically 35 to 45% narrower than by G₀W₀ in our tests."], "structure": {"cell": {"a": 7.963, "b": 8.962, "c": 10.384, "alpha": 95.22, "beta": 111.57, "gamma": 104.5}, "sites": [["C", "2i", 0.0023, 0.0849, 0.293], ["C", "2i", 0.0258, 0.3776, 0.8394], ["C", "2i", 0.0257, 0.5277, 0.2588], ["C", "2i", 0.0962, 0.5409, 0.681], ["C", "2i", 0.107, 0.6971, 0.0966], ["C", "2i", 0.107, 0.0393, 0.2067], ["C", "2i", 0.1412, 0.1571, 0.4438], ["C", "2i", 0.2031, 0.3542, 0.8767], ["C", "2i", 0.2308, 0.9464, 0.2839], ["C", "2i", 0.2711, 0.5146, 0.7201], ["C", "2i", 0.2751, 0.9506, 0.4218], ["C", "2i", 0.2833, 0.8297, 0.2031], ["C", "2i", 0.3273, 0.4222, 0.8177], ["C", "2i", 0.3896, 0.9126, 0.1189], ["H", "2i", 0.005, 0.9685, 0.1035], ["H", "2i", 0.0318, 0.7443, 0.0069], ["H", "2i", 0.0709, 0.8319, 0.7515], ["H", "2i", 0.0558, 0.613, 0.6039], ["H", "2i", 0.1055, 1.019, 0.7082], ["H", "2i", 0.0731, 0.1876, 0.5118], ["H", "2i", 0.1632, 0.5087, 0.2892], ["H", "2i", 0.1602, 0.6105, 0.0565], ["H", "2i", 0.1906, 0.1444, 0.1862], ["H", "2i", 0.247, 0.2822, 0.9537], ["H", "2i", 0.2512, 0.2628, 0.4493], ["H", "2i", 0.3478, 0.8751, 0.4799], ["H", "2i", 0.4635, 0.4021, 0.846], ["H", "2i", 0.5237, 0.8349, 0.354], ["O", "2i", 0.2352, 0.0472, 0.5081], ["O", "2i", 0.4044, 0.7556, 0.2915], ["Br", "2i", 0.4362, 0.6061, 0.635], ["F", "2i", 0.2887, 0.9867, 0.027], ["F", "2i", 0.4315, 0.8093, 0.0425], ["F", "2i", 0.446, 0.9792, 0.7941]], "relaxed_in": "r²SCAN+rVV10", "starting_structure": "a measured one from the Crystallography Open Database"}, "values": {"refractive_index_at_long_wavelengths": 1.68, "electronic_permittivity": 2.83, "refractive_index_at_589_nm": 1.71, "refractive_index_at_589_nm_by_polarisation": {"at 41° from b": 1.59, "at 37° from a": 1.73, "at 28° from c": 1.81}, "birefringence_at_long_wavelengths": 0.198, "birefringence_at_589_nm": 0.222, "abbe_number": 33, "onset_of_direct_absorption_at_1_per_μm_eV": 5.05, "onset_above_band_gap_eV": 0.27, "onset_of_direct_absorption_at_10_per_μm_eV": 5.31, "direct_absorption_at_589_nm_per_μm": 0, "efficiency_of_an_ideal_solar_cell_0.5_μm_thick_by_direct_absorption_percent": 0.0}, "ground_state": {"method": "r²SCAN+rVV10", "program": "dft", "energy_above_hull_meV_per_atom": 226, "magnetic_order": "none"}, "notes_on_the_results": {"notes": ["Every transition is moved up by 0.94 eV, which makes the least direct gap 4.82 eV, as in HSE06. The band gap in HSE06 is 4.78 eV, and without phonons nothing is absorbed between the two.", "The transition across r²SCAN+rVV10's least direct gap, at a point near k = (0, 0.21, −0.42), is weak: its Kane energy 2|p|²/m is 0.01 eV, as a mean over polarisations. The first transition at that point whose mean Kane energy is 1 eV or more lies 0.71 eV higher.", "Some polarisation reaches 1 per μm at 4.91 eV, and at 5.09 eV all of them do, a spread of 0.18 eV. The first polarisation lies at 19° from c and the last at 22° from b, 87° apart. In between, the strongest absorption falls back to 0.82 per μm, at 4.98 eV.", "Up to 12 eV, the mean ε₂, smoothed by 0.1 eV, has a peak of 4.3 at 6.0 eV.", "The remaining notes are on the crystal's structure and ground state.", "Its volume ends 9% smaller and its cell's b ends 6% shorter than in the measured structure from which it began. The calculation leaves out thermal and zero-point expansion."]}, "run_times": {"this_property": ["HSE06 single point with band energies (68 atoms, 12 k-points, bands at 7 k-points): 61 s on 32 vCPUs (Intel Xeon).", "r²SCAN+rVV10 single point with independent-particle optics (68 atoms, 36 k-points, 271 bands, k·p interpolation between the k-points): 38 s on 16 vCPUs (AMD EPYC).", "r²SCAN+rVV10 single point with independent-particle optics (68 atoms, 36 k-points, 1 k-point for the optics, 102 empty bands): 47 s on 16 vCPUs (Intel Xeon).", "Together these used 55 vCPU-minutes."]}}